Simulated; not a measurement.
{"formula": "LiInSe2", "space_group": "Pna2_1", "property": "point defect", "of": {"defect": "In on Se's site", "site_is_one_of": [["Se", "4a", 0.0811, 0.6307, 0.3823], ["Se", "4a", 0.0824, 0.121, 0.3722]]}, "method": {"name": "r²SCAN+rVV10 supercell at one k-point, searched from several starting structures in PBEsol, corrected for its size, and set against HSE06's band edges", "program": "VASP 6.6.1, with our DFT code for the band edges and the permittivity, and pydefect 0.10.1 for the correction"}, "notes": ["Charges from +3 to −3 were calculated, in a supercell of 48 atoms whose images lie 9.9 Å apart. There, at one mean-value k-point, away from Γ, VASP relaxed 24 defect structures with PBEsol, and then, with r²SCAN+rVV10, the best at each charge that the defect held. A relaxation stops, often at its first step in the second functional, once it is predicted to gain under 4 meV more in the first or 8 meV in the second, and that gain is counted. One that runs out of steps may have up to 50 meV left. The size correction (after Kumagai and Oba) uses a static permittivity of 7.5 to 8.4 by axis.", "The remaining notes are on the crystal's structure and ground state.", "The gap in r²SCAN+rVV10 is typically 20 to 30% too narrow, by our tests."], "caution": "Some of these results are doubtful; see the notes after them.", "structure": {"cell": {"a": 7.22, "b": 8.419, "c": 6.824}, "sites": [["Li", "4a", 0.0872, 0.1233, 0], ["In", "4a", 0.0802, 0.6257, 0.0019], ["Se", "4a", 0.0811, 0.6307, 0.3823], ["Se", "4a", 0.0824, 0.121, 0.3722]], "relaxed_in": "r²SCAN+rVV10", "starting_structure": "a calculated one from the Materials Project"}, "values": {"stable_charges": null, "transition_levels": null, "formation_energy_with_fermi_level_at_valence_band_top_eV": null, "formation_energy_with_fermi_level_in_mid_gap_eV": null}, "ground_state": {"method": "r²SCAN+rVV10", "program": "our DFT code", "energy_above_hull_meV_per_atom": 0, "magnetic_order": "none"}, "notes_on_the_results": {"notes": ["The band edges are HSE06's, by our DFT code, 2.7 eV apart. Aligned by the mean electrostatic potential, HSE06's valence-band top lies 0.29 eV below r²SCAN+rVV10's, and its conduction-band bottom 0.19 eV above r²SCAN+rVV10's, whose gap is 2.17 eV with the supercell's settings. Unless it is said below, a deep level stays put while those edges move, so its depth changes by that edge's shift.", "The defect's levels aren't settled, since at a charge of +3 the whole cell rearranged. Started from the same rearrangement, the perfect supercell gains nothing that matters in PBEsol, so the rearrangement is the defect's own, and reaches too far for this cell.", "The study goes on without counting those runs of the defect, so none of the numbers below is settled. As the Fermi level rises through the gap, the defect's charge goes from +3 to +2, then +1, then 0, then −1. (+3/+2) lies 0.65 eV above the valence-band top and 2.01 eV below the conduction-band bottom. (+2/+1) lies 0.82 eV above the valence-band top and 1.83 eV below the conduction-band bottom. (+1/0) lies 1.69 eV above the valence-band top and 0.96 eV below the conduction-band bottom. (0/−1) lies 2.07 eV above the valence-band top and 0.58 eV below the conduction-band bottom.", "At a charge of −1, it has 2 In at 2.93 Å, 2 Li at 2.98 to 3.04 Å and 3 Se at 3.46 to 3.54 Å, where Se had 2 Li at 2.53 Å and 2 In at 2.59 Å, and lies 1.1 Å off the site, and one Li atom has moved 1.1 Å away from the defect's site. At a charge of 0, with one unpaired electron and 48% of the atoms' spin on three In, it has 3 Se at 2.92 to 3.20 Å, 2 In at 2.94 Å and 1 Li at 3.32 Å, where Se had 2 Li at 2.53 Å and 2 In at 2.59 Å (of which 1 Li is now 3.73 Å away), and lies 1.2 Å off the site, and one Li atom has moved 2.4 Å away from the defect's site. At a charge of +1, it has 2 In at 2.83 to 2.88 Å, 2 Se at 2.89 to 3.33 Å and 1 Li at 3.22 Å, where Se had 2 Li at 2.53 Å and 2 In at 2.59 Å (of which 1 Li is now 3.78 Å away), and lies 1.1 Å off the site, and one Li atom has moved 1.7 Å away from the defect's site. At a charge of +2, with one unpaired electron and 61% of the atoms' spin on two In and two Se, it has 3 Se at 2.81 to 3.03 Å, 2 In at 3.09 to 3.17 Å and 1 Li at 3.34 Å, where Se had 2 Li at 2.53 Å and 2 In at 2.59 Å (of which 1 Li is now 3.81 Å away), and lies 1.4 Å off the site, and one Li atom has moved 2.2 Å away from the defect's site. At a charge of +3, it has 4 Se at 3.03 to 3.55 Å, 3 Li at 3.30 to 3.68 Å and 3 In at 3.43 to 3.68 Å, where Se had 2 Li at 2.53 Å and 2 In at 2.59 Å (of which 1 Li is now 4.41 Å away), and lies 1.8 Å off the site, and one In atom has moved 1.5 Å away from the defect's site.", "Formation energy, not settled: 1.76 eV with the Fermi level in mid-gap (−1.04 eV at the valence-band top and 1.54 eV at the conduction-band bottom), under the conditions of growth that favour the defect most, with chemical potentials, counted from the elements at 0 K, of 0.00 eV for In and −1.32 eV for Se, in equilibrium with elemental In and solid Li₂Se from the Materials Project. Under the conditions that favour it least, it costs 3.29 eV more. Where the energy is below zero, the defect would form until it had moved the Fermi level.", "At a charge of 0 the defect can capture a hole from the valence-band top, which frees 1.69 eV. Its luminescence isn't settled, since its levels aren't, so these numbers are only for information. The atoms then rearrange, by 27.2 amu^½ Å in mass-weighted distance, and give 0.01 eV to phonons, so the emission peaks at 1.68 eV. An atom moves by 1.5 Å or more, so that distance is too long if a like site lies nearer. They relax too little within the cell for the phonons' energy to be told from noise, but by a classical estimate the band is 0.05 eV wide at half its height at 300 K. The two states' parabolas cross 70.8 eV up, which is the classical barrier to capture without light. Any error in HSE06's gap passes into these energies.", "At a charge of +3 at least one starting structure didn't settle, or rearranged the whole cell, and is left out. It didn't settle on every site, so a lower one may have been missed.", "These further numbers aren't settled. Another state at a charge of +3 isn't counted, since the whole cell rearranged. If it is counted, then by r²SCAN+rVV10's own states, at +3, +2, +1, 0, −1, −2 and −3, (+3/+1) lies 1.30 eV below the conduction-band bottom. The formation energy in mid-gap is then 1.70 eV, under the conditions of growth that favour the defect most.", "No charge more positive than +3 was calculated, though it may reach one, so a level may be missing, and the formation energy too high. Only the nearest neighbours are listed, so longer bonds may be left out.", "Another form of this crystal is 1 meV per atom lower, so this one may be unstable to a distortion that this supercell can't hold."], "on_the_method": {"known_error": "This sort of defect wasn't checked systematically, but donors' levels deeper than 0.1 eV were 0.4 eV from measured ones on average, and anion vacancies' 0.6 eV; formation energies were 0.5 eV off for Schottky and Frenkel pairs, nearly all in halides, and a like calculation of neutral oxygen vacancies was 0.8 eV off."}}, "run_times": {"this_property": ["Our DFT code, r²SCAN single point, 2 runs (16 atoms): 13 s (24 k-points) and 29 s (96 k-points) on 4 vCPUs (Intel Xeon 6975P-C).", "Our DFT code, r²SCAN single point with band energies, 3 runs (16 atoms): from 15 s (24 k-points, bands at 4 k-points) to 53 s (54 k-points, bands at 4 k-points) on 4 vCPUs (Intel Xeon), summing to 2.0 min.", "Our DFT code, HSE06 single point (16 atoms, 36 k-points): 1.8 min on 16 vCPUs (AMD EPYC).", "Our DFT code, r²SCAN DFPT Γ-point phonons, permittivity and Born charges with their ground state (16 atoms, 36 k-points, further k-points of its own for the field's response): 73 s on 16 vCPUs (AMD EPYC).", "pydefect, finite-size charge corrections, 30 runs: 2 to 4 s each on 4 vCPUs, summing to 63 s.", "Its runs, timed or not, include those on the perfect crystal, and any on an element, but not those behind its hull of competing phases."]}}